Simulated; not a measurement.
{"material": "amorphous SiO₂/largely crystalline HfO₂ with an oxide layer of 50% Sc and 50% Zr", "family": "dipole layers between amorphous silica and largely crystalline hafnia", "design": {"dopant": "Sc", "codopant": "Zr", "share": 50}, "added_cations_1e14_per_cm2": {"Sc": 3.63, "Zr": 3.63}, "method": "Learned potentials made this structure. NEP89 quenched the two films, and PET-MAD relaxed them, and then, with every mass set to 25 u, melted the middle of the stack at 5000 K, held it at 3200 K for 4.5 ps, cooled it to 1400 K in 9 ps and then to 100 K, and relaxed it. r²SCAN at 500 eV (PAW, Γ point, dipole correction) then relaxed it for up to 12 steps, towards 0.12 eV/Å. Atoms tagged 0 stayed where the potentials put them, and those tagged 2 moved as one body. The undoped stacks' and crystalline oxides' values were calculated beforehand in the DFT code, with the same PAW files. A threshold shift is the vacuum step of a blank, which is the same stack with a layer of HfO₂, less this stack's.", "check_against_measurements": "This method missed its check: for six elements, differences between mean shifts were 0.32 V off, where 0.25 was allowed and predicting no change gives 0.44. That supports a large change's direction, and not its size. The other quantities are unchecked. Measured with Sc alone, in other stacks: −0.05 V for a whole film of its oxide, with fixed charge taken out (Adachi et al., ECS Transactions 11(4), 157, 2007). No measured shift was compared for Zr.", "limits": "There is no silicon channel, gate metal or fixed charge, and the layer was put at the interface by hand. The potentials have no explicit long-range electrostatics. PET-MAD's energies favour large dipoles more than r²SCAN's do, so it probably exaggerates differences between layers. The slab's free faces can set its gap. The melt's height is fixed by an assumed volume for each oxide, which the added thickness mostly repeats.", "note": "This is one small glass. Its step scatters from glass to glass by 0.6 to 1.2 V, depending on the layer, so only the mean of many is a prediction. A state's shares are as the DFT code divides it among the atoms, and another division would give other shares.", "zero_of_the_shifts": "The blank only adds HfO₂ to HfO₂, which should shift nothing, yet its vacuum step lies 0.26 ± 0.05 V from that of the stack with no layer, for an unknown cause. So the zero of these shifts is unsure by about that much, and those from the blank were mostly more negative than the measured ones. This layer's mean shift is negative from the blank and positive from the stack with no layer, so the calculation doesn't show which way it moves a threshold.", "threshold_shift_of_all_cells_V": {"mean": -0.01, "standard_error": 0.059, "cells": 127, "mean_from_the_stack_with_no_layer": 0.251}, "r2SCAN": {"vacuum_step_hafnia_less_silica_eV": -0.988, "slab_gap_eV": 4.428, "highest_filled_state_shares": {"Si": 0.0, "O": 0.95, "Hf": 0.04, "Zr": 0.0, "Sc": 0.0}, "lowest_empty_state_shares": {"Si": 0.29, "O": 0.56, "Hf": 0.04, "Zr": 0.05, "Sc": 0.06}, "threshold_shift_V": -0.617, "largest_force_left_eV_per_angstrom": 0.7, "dopants": {"Sc": {"effective_coordination_number": 5.09, "oxygen_bond_angstrom": 2.082, "share_of_its_oxygens_on_Si": 0.17, "share_of_its_oxygens_on_Hf": 0.61}, "Zr": {"effective_coordination_number": 5.13, "oxygen_bond_angstrom": 2.078, "share_of_its_oxygens_on_Si": 0.27, "share_of_its_oxygens_on_Hf": 0.55}}, "Si_O_Si_bridges": 44, "oxygens_on_one_Si": 7, "O_O_bonds": 0}, "structure_from_the_learned_potentials": {"cell_angstrom": [10.5, 10.5, 29.0], "elements": "Si Si O O Si O O Si O Si Si Si O O O O Si Si O O O O Si O O O O O Si O Si O O O O O Si O Si O Si O O O O O O O O O Si O Si Si Si Si O Si O O O O O Si Si O O O O O O Si O Hf O Hf O O O O O O O O O Hf O Hf Hf O O O O O O Hf Hf O Hf Hf O O O O O O Hf Hf O Hf Hf Hf O O Hf O Hf O O Hf O Hf O O Hf Hf O Hf O O O O O O Hf O O O O Hf O Hf O O O O O O Zr O O O Sc Zr Zr O O O O Zr O Sc Sc O Sc O", "tags": "0110000100011010001011010101101001010110101110000001011100011110110101012221211111212112122112121111211222211121222122222222121122211122112211111111111111111111111111", "positions_angstrom": [[4.136, 7.156, 6.346], [7.935, 8.09, 13.384], [7.138, 1.979, 18.078], [8.192, 3.64, 8.664], [0.783, 10.255, 5.998], [3.46, 0.611, 9.03], [5.888, 6.121, 8.564], [4.038, 6.498, 11.723], [10.328, 5.417, 7.942], [1.398, 2.364, 6.491], [1.23, 7.497, 5.917], [8.928, 5.59, 12.283], [6.159, 0.979, 12.765], [1.045, 3.868, 6.067], [3.519, 2.628, 10.547], [9.166, 0.664, 8.863], [3.33, 0.616, 7.422], [4.938, 7.411, 8.961], [8.341, 5.143, 10.839], [4.761, 0.127, 6.883], [9.551, 3.823, 16.488], [10.485, 9.84, 11.494], [5.347, 4.935, 7.542], [3.349, 0.278, 11.745], [4.253, 4.158, 8.451], [8.294, 8.452, 11.806], [7.31, 9.97, 7.099], [1.314, 6.261, 9.822], [9.743, 8.438, 11.127], [4.71, 5.647, 6.226], [7.621, 3.756, 10.263], [0.608, 2.029, 7.872], [0.932, 1.259, 5.362], [1.345, 0.937, 10.132], [3.703, 7.352, 7.904], [3.93, 5.05, 11.01], [5.804, 9.42, 7.167], [6.022, 3.775, 10.123], [0.601, 3.705, 13.095], [8.168, 1.87, 6.717], [0.037, 1.465, 9.286], [9.794, 10.191, 6.594], [7.755, 2.448, 14.296], [6.561, 8.775, 13.921], [7.94, 6.414, 13.252], [0.265, 6.257, 5.473], [1.03, 7.616, 7.546], [5.348, 8.243, 6.099], [2.071, 10.156, 7.016], [5.714, 8.797, 8.671], [7.937, 3.423, 7.09], [9.9, 2.094, 10.643], [8.584, 0.428, 7.341], [2.95, 1.108, 10.448], [4.418, 3.865, 10.045], [1.279, 6.021, 11.402], [6.418, 3.913, 6.914], [10.377, 4.962, 6.38], [2.784, 7.264, 5.489], [4.516, 7.481, 10.513], [2.454, 6.838, 12.119], [7.696, 2.798, 11.57], [0.574, 2.06, 12.879], [0.256, 6.779, 8.711], [7.535, 1.784, 12.844], [10.262, 6.765, 11.882], [2.973, 2.084, 6.793], [9.838, 7.873, 9.587], [0.846, 8.879, 5.146], [1.182, 4.459, 11.742], [8.918, 4.305, 6.136], [10.174, 1.034, 11.907], [3.532, 0.285, 23.79], [10.152, 7.282, 22.326], [6.018, 2.033, 22.026], [8.468, 5.615, 19.796], [6.016, 5.532, 22.033], [4.631, 7.314, 20.162], [7.146, 5.594, 18.219], [6.143, 0.128, 16.282], [1.798, 0.205, 16.381], [3.763, 1.567, 14.53], [0.767, 9.031, 22.034], [4.61, 3.699, 20.104], [0.765, 5.534, 22.039], [0.653, 7.269, 18.362], [3.318, 3.865, 16.327], [2.239, 2.034, 23.418], [5.895, 0.25, 18.353], [8.781, 3.782, 23.794], [8.742, 2.038, 21.83], [4.676, 5.558, 18.276], [9.85, 0.273, 20.201], [3.494, 2.04, 21.834], [7.313, 0.248, 19.897], [10.152, 3.783, 22.323], [3.202, 2.052, 19.69], [9.997, 9.03, 18.203], [0.448, 3.741, 18.435], [8.464, 1.938, 19.753], [6.017, 9.032, 22.031], [7.291, 9.062, 18.048], [9.86, 3.827, 20.128], [3.493, 9.031, 21.837], [3.53, 3.782, 23.792], [8.739, 5.532, 21.838], [2.238, 5.532, 23.423], [3.298, 8.985, 19.693], [4.69, 9.006, 18.187], [8.609, 9.082, 19.72], [2.238, 9.031, 23.421], [0.757, 0.261, 18.11], [8.781, 0.285, 23.784], [8.779, 7.283, 23.796], [7.487, 9.031, 23.419], [2.104, 7.175, 19.845], [10.155, 0.283, 22.317], [6.34, 3.781, 23.844], [3.489, 5.532, 21.836], [7.489, 2.034, 23.414], [3.529, 7.282, 23.791], [4.905, 0.283, 22.32], [6.342, 0.285, 23.844], [1.089, 3.781, 23.85], [3.232, 5.466, 19.696], [7.487, 5.531, 23.421], [7.337, 7.366, 19.921], [5.934, 3.821, 18.356], [1.092, 0.284, 23.844], [1.089, 7.285, 23.854], [6.339, 7.283, 23.846], [4.904, 6.554, 13.036], [4.596, 0.29, 20.126], [9.824, 1.924, 18.234], [4.901, 3.782, 22.319], [8.741, 9.029, 21.836], [1.745, 5.366, 17.978], [2.089, 0.269, 19.666], [0.767, 2.034, 22.031], [4.902, 7.28, 22.32], [0.964, 7.196, 16.277], [5.932, 7.309, 18.409], [9.884, 7.283, 20.176], [9.679, 5.703, 18.152], [6.593, 7.27, 16.273], [9.586, 4.386, 13.111], [4.52, 1.938, 18.05], [3.827, 9.114, 14.566], [7.651, 9.355, 15.98], [8.922, 0.37, 16.209], [2.04, 3.784, 19.923], [8.958, 8.459, 14.552], [8.15, 5.381, 16.501], [4.454, 0.211, 13.447], [8.258, 2.267, 16.224], [6.841, 3.917, 16.456], [8.791, 0.744, 12.66], [1.373, 4.294, 14.36], [3.526, 6.871, 15.826], [2.231, 5.39, 15.898], [2.035, 8.831, 18.035], [2.352, 8.691, 16.015], [5.09, 7.507, 14.748], [7.347, 3.766, 19.848], [3.169, 1.927, 16.348], [1.804, 2.215, 18.02]]}, "structure_after_r2SCAN": {"cell_angstrom": [10.5, 10.5, 29.0], "elements": "Si Si O O Si O O Si O Si Si Si O O O O Si Si O O O O Si O O O O O Si O Si O O O O O Si O Si O Si O O O O O O O O O Si O Si Si Si Si O Si O O O O O Si Si O O O O O O Si O Hf O Hf O O O O O O O O O Hf O Hf Hf O O O O O O Hf Hf O Hf Hf O O O O O O Hf Hf O Hf Hf Hf O O Hf O Hf O O Hf O Hf O O Hf Hf O Hf O O O O O O Hf O O O O Hf O Hf O O O O O O Zr O O O Sc Zr Zr O O O O Zr O Sc Sc O Sc O", "tags": "0110000100011010001011010101101001010110101110000001011100011110110101012221211111212112122112121111211222211121222122222222121122211122112211111111111111111111111111", "positions_angstrom": [[4.136, 7.156, 6.346], [7.595, 8.156, 13.128], [5.929, 2.082, 17.532], [8.192, 3.64, 8.664], [0.783, 10.255, 5.998], [3.46, 0.611, 9.03], [5.888, 6.121, 8.564], [3.915, 6.431, 11.625], [10.328, 5.417, 7.942], [1.398, 2.364, 6.491], [1.23, 7.497, 5.917], [8.776, 5.648, 12.249], [5.894, 1.056, 12.336], [1.045, 3.868, 6.067], [3.379, 2.605, 10.503], [9.166, 0.664, 8.863], [3.33, 0.616, 7.422], [4.938, 7.411, 8.961], [8.232, 5.19, 10.801], [4.761, 0.127, 6.883], [8.643, 3.911, 16.018], [10.373, 9.816, 11.563], [5.347, 4.935, 7.542], [3.268, 0.274, 11.767], [4.253, 4.158, 8.451], [8.141, 8.413, 11.59], [7.31, 9.97, 7.099], [1.214, 6.181, 9.864], [9.656, 8.432, 11.093], [4.71, 5.647, 6.226], [7.533, 3.82, 10.179], [0.608, 2.029, 7.872], [0.932, 1.259, 5.362], [1.335, 0.718, 10.014], [3.703, 7.352, 7.904], [3.74, 5.01, 10.927], [5.804, 9.42, 7.167], [5.924, 3.845, 10.196], [0.347, 3.654, 13.164], [8.168, 1.87, 6.717], [0.068, 1.398, 9.28], [9.794, 10.191, 6.594], [7.334, 2.558, 13.906], [6.175, 8.861, 13.448], [7.722, 6.465, 13.149], [0.265, 6.257, 5.473], [1.03, 7.616, 7.546], [5.348, 8.243, 6.099], [2.071, 10.156, 7.016], [5.714, 8.797, 8.671], [7.937, 3.423, 7.09], [10.013, 2.038, 10.666], [8.584, 0.428, 7.341], [2.89, 1.039, 10.443], [4.315, 3.825, 10.033], [1.159, 5.991, 11.445], [6.418, 3.913, 6.914], [10.377, 4.962, 6.38], [2.784, 7.264, 5.489], [4.452, 7.447, 10.483], [2.363, 6.823, 12.088], [7.744, 2.696, 11.279], [0.299, 2.011, 12.992], [0.256, 6.779, 8.711], [7.295, 1.754, 12.517], [10.148, 6.781, 11.885], [2.973, 2.084, 6.793], [9.85, 7.894, 9.56], [0.846, 8.879, 5.146], [1.077, 4.467, 11.925], [8.918, 4.305, 6.136], [9.993, 0.98, 11.941], [2.465, 0.374, 23.209], [9.085, 7.372, 21.746], [4.951, 2.122, 21.446], [7.356, 5.668, 19.213], [4.949, 5.621, 21.453], [3.621, 7.564, 19.617], [5.911, 5.713, 17.648], [5.674, 0.252, 15.59], [1.072, 0.254, 15.802], [3.36, 1.78, 14.276], [-0.3, 9.12, 21.454], [3.542, 3.785, 19.432], [-0.302, 5.622, 21.459], [-0.358, 7.346, 17.745], [3.08, 3.92, 16.262], [1.172, 2.123, 22.838], [4.829, 0.327, 17.772], [7.714, 3.871, 23.214], [7.675, 2.127, 21.25], [3.397, 5.819, 17.74], [8.749, 0.28, 19.597], [2.428, 2.129, 21.254], [6.194, 0.346, 19.334], [9.085, 3.872, 21.743], [2.11, 2.074, 19.087], [8.72, 8.963, 17.404], [-0.668, 3.799, 17.852], [7.274, 2.061, 19.231], [4.95, 9.121, 21.45], [6.084, 9.126, 17.582], [8.801, 4.007, 19.569], [2.426, 9.12, 21.257], [2.463, 3.871, 23.212], [7.672, 5.621, 21.258], [1.171, 5.62, 22.842], [2.146, 9.15, 19.146], [3.436, 9.099, 17.463], [7.547, 9.144, 19.161], [1.171, 9.12, 22.841], [-0.307, 0.373, 17.297], [7.714, 0.374, 23.204], [7.712, 7.372, 23.216], [6.42, 9.12, 22.838], [1.076, 7.257, 19.229], [9.088, 0.372, 21.737], [5.273, 3.87, 23.264], [2.422, 5.621, 21.256], [6.422, 2.123, 22.834], [2.462, 7.371, 23.211], [3.838, 0.372, 21.74], [5.275, 0.374, 23.264], [0.022, 3.87, 23.27], [2.06, 5.433, 19.209], [6.42, 5.62, 22.841], [6.271, 7.419, 19.419], [4.757, 3.962, 17.586], [0.025, 0.373, 23.264], [0.022, 7.374, 23.274], [5.272, 7.372, 23.266], [4.794, 6.41, 12.913], [3.542, 0.312, 19.566], [8.635, 2.072, 17.772], [3.834, 3.871, 21.738], [7.674, 9.118, 21.256], [0.687, 5.36, 17.504], [0.981, 0.429, 19.11], [-0.3, 2.124, 21.45], [3.835, 7.37, 21.74], [0.601, 7.246, 15.851], [4.815, 7.433, 17.985], [8.857, 7.417, 19.593], [8.551, 5.893, 17.539], [6.193, 7.372, 15.705], [9.403, 4.449, 13.105], [3.291, 1.665, 17.428], [3.407, 9.264, 14.33], [7.205, 9.399, 15.708], [8.44, 0.526, 15.836], [0.952, 3.756, 19.392], [8.534, 8.598, 14.34], [7.194, 5.535, 15.965], [4.37, 0.381, 13.503], [7.354, 2.352, 15.861], [5.971, 3.994, 15.885], [8.546, 0.684, 12.545], [1.092, 3.976, 14.55], [3.169, 6.978, 15.443], [1.944, 5.521, 15.84], [0.76, 9.056, 17.588], [1.926, 8.851, 15.736], [4.681, 7.674, 14.371], [6.281, 3.882, 19.244], [2.136, 2.122, 15.706], [0.642, 2.32, 17.314]]}, "run_times": ["melt and quench of 2 cells with the learned potential PET-MAD, 64 runs (166 atoms): 2,042 to 5,586 s each on 4 vCPUs (AMD EPYC, Intel Xeon).", "r²SCAN relaxation, 128 runs (166 atoms): 121 to 901 s each on 16 vCPUs (AMD EPYC, Intel Xeon).", "HSE06 single point, 4 runs (166 atoms): 577 to 1,641 s each on 16 vCPUs (AMD EPYC, Intel Xeon)."]}